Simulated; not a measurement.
{"film": "amorphous In–Ga–Zn oxide (In:Ga:Zn = 4:1:1)", "defect": "one N in place of an O", "series": "N atoms in place of O in amorphous In–Ga–Zn oxide (In:Ga:Zn = 4:1:1), from site to site", "method": "Plane-wave PAW DFT in our DFT code, at the one k-point (¼, ¼, ¼) and at the film's own fixed lattice. r²SCAN found the structures, with the middle of a smooth cutoff at 330 eV in the searches and then at 540 eV. HSE06, DD-PBE0 and HISS are single points at those structures, at 510 eV. DD-PBE0 has 1/ε∞ = 0.257 of exact exchange, by the film's calculated ε∞, and HISS is a double range-separated hybrid. An even number of electrons was relaxed without spin, and then tested for a lower magnetic state in r²SCAN, but not in the hybrids. \"HSE06, relaxed\" is no single point, but has each structure converged again in HSE06. At each charge DFT relaxed starting structures about the site. Where a first round of those gave a form of the wanted sort, with an even number of electrons, a learned potential proposed more. The lowest form of that sort was taken, which needn't be the lowest in the cell. Where hops were searched, it then settled, step by step, into any lower minimum that it reaches with its charge kept, either over less than 0.2 eV or, if that minimum is no hop away, by a way no higher than its lowest hop. The film wasn't annealed about it. At −1 it's the ion N³⁻ at the chosen O's site, or within 2.5 Å of it. At 0 that N has one hole, and at +1 it's bonded to a neighbouring O, wherever the two then lie. A lone N with two holes, or one that is bonded to several O, wasn't searched. A single hole counts as trapped if two atoms have at least 0.45 of its spin in r²SCAN, by Hirshfeld's moments. r²SCAN tends to spread a hole, and to distort the film too little about it. It may find none where a hybrid would, and the hybrids' single points may bind one too weakly. That, or a missed form, would make the correlation energy U too low. A formation energy has the Fermi level at the same method's conduction edge, counts N from ½N₂ and O from ½O₂ at rest, and has Kumagai and Oba's correction for a charge's images. A level (q/q′) is the Fermi level at which those charges' lowest forms tie. Unless they say otherwise, levels are counted from the same method's conduction edge in the perfect cell, with its atoms at rest, so a positive one is in the band. The valence edge is that cell's highest filled level, and a level under it means that the holes would rather be in the band. Two charges' forms may lie at different places, and what is calculated from both then includes the energy of that move. The edges are from a 2×2×2 mesh through Γ. Electrons that spread over more than a quarter of the atoms are the band's, and give no value. Atoms' charges and spins, lengths and harmonic wavenumbers are r²SCAN's, the last with all but the defect's own atoms held. A free energy adds the ideal gases, those atoms' modes and an O₂'s spin states, less the chosen O's three modes for each O of the film that those atoms include or replace, and no other change in the film's vibrations or edges. To see whether the glass itself had relaxed, each of r²SCAN's forms was undone and relaxed, which can miss a gain. A form one hop away wasn't, and may include one. It's the end of a hop that was recorded, and others may end lower. In, Ga and Zn count as bonded to O, F or N within 2.65, 2.35 and 2.5 Å, and to Cl within 0.35 more. Two anions are bonded within 2.1 Å, or 2.3 with Cl. A metal's count of O leaves out an added O₂. Its bond to O is broken or made if it passes that length by 0.15 Å on both sides. Coordinates are in Å from the middle of the defect's anions, or from the O that has most of a lone hole, as are a form's distances to the chosen site and to other forms. The film's change leaves out any atom that is added or taken out, with its bonds.", "film's_making": "The film is modelled by 7 cubic, periodic and stoichiometric cells of 174 atoms, with no surface and no hydrogen of their own. A learned potential cooled each from a melt, at 10 K/ps from 1,900 to 700 K, at no pressure. 1 more of this film's cells was dropped for beginning to crystallise. r²SCAN relaxed the cells to zero pressure, though a cube keeps a shear stress of about 1 GPa, and aged them: it put a vacancy (neutral, and +2) or a proton at each O, or a hydride beside each metal atom, relaxed, undid that and relaxed again, and kept any form that was over 0.04 eV lower with no O–O or metal–metal bond. A wider search can still find lower ones. A sputtered or ALD film isn't made so, and its structure may differ.", "known_errors": "At 30 sites of ten such defects in three compositions, r²SCAN's search was repeated with up to twice the starts and other random shakes. Of their 55 forms, 51 kept their energy within 0.05 eV. The other four differed by 0.3 to 0.5 eV (20 to 35% of r²SCAN's mean gap), two each way, so a search can miss a lower form. In cells four times as large, relaxed again in r²SCAN at the lower cutoff and with no new search, 55 formation energies moved by 0.13 eV, and 39 levels by 0.12 (root mean squares; both about 9% of that gap). Those of charged added O, of two holes and of two trapped electrons moved by up to 0.5. At the same structures, 16 r²SCAN levels differed in VASP by 0.04 eV, and 47 formation energies by 0.08 (root mean squares; 3 and 6% of that gap). From each method's conduction edge, 27 two-electron levels of added O, and of N, F or Cl in an O's place, lay on average 0.60 eV higher in r²SCAN than in the RPA with G₀W₀'s edge, and 0.42 higher in HSE06 (20 and 14% of G₀W₀'s gap). DD-PBE0's and HISS's differed from the RPA's by 2 and 4% of it (root mean squares).", "lab_check": "No energy or level of this defect in an amorphous film was compared with a measurement, so those and their trends with composition are unchecked. In crystals, the enthalpies of making Zn₃N₂, GaN and InN from their metals' oxides and N₂, with O₂ given off, were compared with measured ones, at 298 K and with r²SCAN's harmonic modes. HSE06's were 8% too low (0.39 eV for each N; a root mean square), which misses our bar of 0.2 eV, DD-PBE0's 8%, r²SCAN's 6% and HISS's 3%. HSE06's changes between metals were off by 22% of the measured changes, within our bar of 50%. In crystalline ZnO, the (0/−1) level's depth under the conduction edge was compared with a measured optical threshold. HSE06's was 45% too shallow (0.95 eV), which misses our bar of 0.3 eV, r²SCAN's 72%, DD-PBE0's 30% and HISS's 27%, though a threshold can overstate a level's depth. There HSE06 puts most of the neutral form's hole on N, as is observed. The level's change between oxides is unchecked. HSE06's gap of amorphous InGaZnO₄ is 21% under measured ones, and DD-PBE0's and HISS's are 8 to 9% over.", "cell": {"atoms": "In48 Ga12 Zn12 O102", "side_Å": 13.16, "film's_density_g/cm³": 6.37}, "site": "cell 1, site 98 (In4), an O that was chosen at random, apart from its cell's others", "that_O_in_the_perfect_film": {"its_metals_(and_how_many_O_each_has)": "In at 2.12 Å (5 O), In at 2.15 Å (5 O), In at 2.17 Å (5 O), In at 2.20 Å (5 O)", "Bader_charge_e": -1.29, "electron's_potential_energy_over_the_mean_at_O_eV": -0.23, "atoms_within_3.5_Å_of_it_xyz": "O 0.00 0.00 0.00; In -1.31 -1.58 0.53; In 0.52 0.66 1.98; In -0.74 1.20 -1.64; In 1.99 -0.67 -0.67; O 0.84 -0.13 -2.52; O 2.32 -0.20 1.31; O -0.62 -1.11 2.58; O -2.83 -0.20 0.63; O -1.47 2.58 -0.16; O -1.46 -2.06 -1.63; O 1.42 -2.62 -1.24; O 0.87 2.66 1.62"}, "cell's_gap_eV": {"r²SCAN": 1.07, "HSE06": 2.11, "DD-PBE0": 2.86, "HISS": 2.98, "HSE06, relaxed": 2.19}, "calculated_static_permittivity_in_the_correction": 14.0, "charges": [{"charge": "+1", "starting_structures": "33", "it_is": "N bonded to an O", "bonds": ["O–N at 1.531 Å"], "its_anions": [{"atom": "O", "its_metals_(and_how_many_O_each_has)": "In at 2.12 Å (5 O), In at 2.24 Å (6 O), In at 2.60 Å (5 O)", "Bader_charge_e": -0.88}, {"atom": "N", "its_metals_(and_how_many_O_each_has)": "In at 2.08 Å (5 O), In at 2.21 Å (4 O), In at 2.23 Å (5 O)", "Bader_charge_e": -0.85}], "from_the_chosen_site_Å": 1.76, "film's_change": {"furthest_move": "O by 0.65 Å", "move_over_0.5_Å": "3 O and 2 In", "bonds_made": "3 In–O"}, "atoms_within_3.5_Å_xyz": "O -0.75 -0.04 0.14; N 0.75 0.04 -0.14; In 0.95 -2.01 0.10; In -1.79 -0.82 -1.54; In 0.89 1.21 -2.01; In 1.78 0.66 1.74; In -1.47 1.97 0.81; O 0.22 2.68 -0.60; O 1.13 -1.39 2.30; O 0.07 -2.16 -2.01; O -0.38 1.31 2.62; O -0.93 0.55 -2.82", "its_own_atoms'_wavenumbers_cm⁻¹": [761, 658, 547, 468, 285, 250], "formation_energy_eV": {"r²SCAN": 5.18, "HSE06": 5.41, "DD-PBE0": 5.77, "HISS": 6.25, "HSE06, relaxed": 5.42}, "of_which_the_images'_correction_in_r²SCAN_eV": 0.09, "to_add_for_a_free_energy_eV": {"against": "1 bar of N₂ and 0.2 bar of O₂", "100 °C": -0.08}}, {"charge": "0", "starting_structures": "7, of which 1 shared their charge with a band, or had no bond to hold it", "its_anions": [{"atom": "N", "its_metals_(and_how_many_O_each_has)": "In at 2.12 Å (4 O), In at 2.14 Å (5 O), In at 2.18 Å (4 O), In at 2.27 Å (4 O)", "Bader_charge_e": -1.23, "spin": 0.56}], "atoms_with_at_least_0.1_of_the_hole's_spin": [{"atom": "N", "its_metals_(and_how_many_O_each_has)": "In at 2.12 Å (4 O), In at 2.14 Å (5 O), In at 2.18 Å (4 O), In at 2.27 Å (4 O)", "Bader_charge_e": -1.23, "spin": 0.56, "is_the_defect's_own_atom": true}, {"atom": "O", "its_metals_(and_how_many_O_each_has)": "In at 2.08 Å (4 O), In at 2.12 Å (5 O), In at 2.22 Å (5 O)", "Bader_charge_e": -1.21, "spin": 0.16, "from_the_first_Å": 2.6, "is_the_defect's_own_atom": false}, {"atom": "O", "its_metals_(and_how_many_O_each_has)": "In at 2.03 Å (5 O), In at 2.09 Å (4 O), In at 2.25 Å (6 O)", "Bader_charge_e": -1.23, "spin": 0.1, "from_the_first_Å": 2.76, "is_the_defect's_own_atom": false}], "from_the_chosen_site_Å": 0.18, "film's_change": {"furthest_move": "In by 0.30 Å"}, "atoms_within_3.5_Å_xyz": "N 0.00 0.00 0.00; In -1.13 -1.73 0.46; In 0.37 0.65 2.01; In -0.64 1.14 -1.75; In 2.02 -0.74 -0.72; O 2.24 -0.31 1.29; O -2.69 -0.34 0.49; O 0.92 -0.26 -2.61; O -1.37 2.53 -0.28; O -0.55 -1.29 2.57; O -1.48 -2.15 -1.76; O 0.95 2.61 1.62; O 1.38 -2.68 -1.26", "formation_energy_eV": {"r²SCAN": 4.94, "HSE06": 5.11, "DD-PBE0": 5.13, "HISS": 5.38}}, {"charge": "−1", "starting_structures": "24", "it_is": "a nitride ion", "its_anions": [{"atom": "N", "its_metals_(and_how_many_O_each_has)": "In at 2.08 Å (4 O), In at 2.10 Å (4 O), In at 2.11 Å (4 O), In at 2.13 Å (4 O)", "Bader_charge_e": -1.52}], "from_the_chosen_site_Å": 0.07, "film's_change": {"furthest_move": "O by 0.18 Å"}, "atoms_within_3.5_Å_xyz": "N 0.00 0.00 0.00; In -1.33 -1.51 0.53; In 0.53 0.65 1.93; In -0.76 1.18 -1.57; In 1.91 -0.68 -0.66; O 0.79 -0.15 -2.61; O 2.36 -0.25 1.35; O -0.71 -1.12 2.63; O -2.95 -0.19 0.66; O -1.54 -2.06 -1.66; O -1.57 2.64 -0.16; O 0.81 2.70 1.63; O 1.45 -2.69 -1.34", "its_own_atoms'_wavenumbers_cm⁻¹": [671, 613, 510], "highest_filled_Kohn–Sham_level,_where_it's_over_the_valence_edge_and_lies_at_the_defect,_from_the_conduction_edge_eV": {"r²SCAN": -0.63, "HSE06": -1.47, "DD-PBE0": -2.21, "HISS": -2.24, "HSE06, relaxed": -1.57}, "formation_energy_eV": {"r²SCAN": 4.44, "HSE06": 4.16, "DD-PBE0": 3.85, "HISS": 3.95, "HSE06, relaxed": 4.11}, "of_which_the_images'_correction_in_r²SCAN_eV": 0.11, "to_add_for_a_free_energy_eV": {"against": "1 bar of N₂ and 0.2 bar of O₂", "100 °C": -0.05}}], "between_the_charges'_forms_in_r²SCAN_Å": {"+1 and 0": 1.6, "+1 and −1": 1.8, "0 and −1": 0.2}, "levels_from_the_conduction_edge_eV": {"(+1/−1)": {"r²SCAN": -0.37, "HSE06": -0.63, "DD-PBE0": -0.96, "HISS": -1.15, "HSE06, relaxed": -0.66}, "(+1/0)": {"r²SCAN": -0.25, "HSE06": -0.3, "DD-PBE0": -0.63, "HISS": -0.87}, "(0/−1)": {"r²SCAN": -0.5, "HSE06": -0.96, "DD-PBE0": -1.29, "HISS": -1.43}}, "those_levels_over_the_valence_edge_eV": {"(+1/−1)": {"r²SCAN": 0.7, "HSE06": 1.48, "DD-PBE0": 1.9, "HISS": 1.83, "HSE06, relaxed": 1.53}, "(+1/0)": {"r²SCAN": 0.82, "HSE06": 1.81, "DD-PBE0": 2.23, "HISS": 2.11}, "(0/−1)": {"r²SCAN": 0.57, "HSE06": 1.15, "DD-PBE0": 1.57, "HISS": 1.55}}, "correlation_energy_U,_the_second_electron's_level_less_the_first's_eV": {"r²SCAN": -0.25, "HSE06": -0.65, "DD-PBE0": -0.65, "HISS": -0.57}, "stablest_of_these_charges_at_the_conduction_edge,_before_any_hop": {"r²SCAN": "−1", "HSE06": "−1", "DD-PBE0": "−1", "HISS": "−1", "HSE06, relaxed": "−1"}, "those_methods_agree_on_it": true, "formation_energy_of_this_site's_bare_vacancy,_before_any_settling_elsewhere,_by_charge_eV": {"+2": {"r²SCAN": 2.11, "HSE06": 2.32, "DD-PBE0": 3.0, "HISS": 3.39, "HSE06, relaxed": 2.42}, "0": {"r²SCAN": 3.6, "HSE06": 3.61, "DD-PBE0": 3.68, "HISS": 4.42, "HSE06, relaxed": 3.53}}, "energy_of_filling_it_from_½N₂,_with_electrons_at_the_conduction_edge_eV": {"from charge 0 to −1": {"r²SCAN": 0.84, "HSE06": 0.54, "DD-PBE0": 0.17, "HISS": -0.47, "HSE06, relaxed": 0.58}, "from charge +2 to −1": {"r²SCAN": 2.33, "HSE06": 1.84, "DD-PBE0": 0.85, "HISS": 0.55, "HSE06, relaxed": 1.69}}, "notes": ["At charge 0, relaxing in HSE06 led to another structure, with a move of 0.7 Å, so that has no value."], "note_on_the_runs": "A run of rough relaxations has up to four, with the time of all and the steps of the longest.", "run_times": ["rough r²SCAN relaxations of a search, in our DFT code, 32 runs (174 atoms): 92 to 2,321 s each on 4 vCPUs (AMD EPYC, Intel Xeon).", "relaxations with a learned potential, and not DFT, 2 runs (174 atoms): 6 to 9 s each on one shared H100.", "r²SCAN relaxation and single point, in our DFT code, 3 runs (174 atoms): 228 to 328 s each on 8 vCPUs (AMD EPYC).", "single points in HSE06, DD-PBE0, HISS, with the search for lower states, in our DFT code, 3 runs (174 atoms): 45 to 108 s each on one H100.", "HSE06 relaxation and single point, in our DFT code, 3 runs (174 atoms): 26 to 53 s each on one H100.", "r²SCAN force constants by finite differences, in our DFT code, 3 runs (174 atoms): 259 to 552 s each on 8 vCPUs (AMD EPYC, Intel Xeon).", "the molecule N₂ in each method, with its modes, in our DFT code (2 atoms): 248 s on 8 vCPUs (Intel Xeon).", "the molecule O₂ in each method, in our DFT code (2 atoms): 58 s on one H200.", "rough r²SCAN relaxations of a search, in our DFT code (174 atoms): 38 s on 8 vCPUs (AMD EPYC).", "r²SCAN relaxation and single point, in our DFT code (174 atoms): 14 s on one H200.", "single points in HSE06, DD-PBE0, HISS, with the search for lower states, in our DFT code (174 atoms): 53 s on one H200.", "HSE06 relaxation and single point, in our DFT code (174 atoms): 26 s on one H200.", "single points in r²SCAN, HSE06, DD-PBE0, HISS, with the search for lower states, in our DFT code (174 atoms): 149 s on one H200.", "single points in HSE06, with the search for lower states, in our DFT code (174 atoms): 40 s on one H200."]}